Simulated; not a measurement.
{"material": "Al(111) on Mg-ended KMgF₃(001) (cubic perovskite structure)", "family": "metal films on oxides and halides", "design": {"metal": "Al(111)", "substrate": "KMgF3(001):Mg"}, "interface": "Al(111) on Mg-ended KMgF₃(001) (cubic perovskite structure)", "metal_structure": "fcc", "model": "A clean film on a clean face, at 0 K. It is strained to a common cell with at least six of its atoms to a layer, and never to a smaller one or a multiple of that, even where the two lattices match, so it usually meets the face at many different sites. The work of adhesion is the work to part them, or twice the metal's surface energy if that is less. The contact angle follows from it by the Young–Dupré equation.", "method": "r²SCAN+rVV10 with PAW at 450 eV, in the DFT code. The learned potential PET-MAD searched for the face's reconstruction and the film's placing, and DFT relaxed the lowest that it found, with the ceramic's lower half held and the film's outer layers rigid. There is no dipole correction. Each material's crystal and surface energy, and an insulator's band edges, were calculated once beforehand, and aren't among this design's timed runs.", "check_against_measurements": {"summary": "The work of adhesion was compared with published wetting, mostly read at second hand (Harding 1970, Ogino 1973, Li 1992, Gladkikh 2015, and others). Nearly all is of liquid drops, whose works were divided by 0.78, the median ratio of the liquids' measured tensions to the calculated surface energies. On 46 pairs, changes were 0.73 J/m² off, against 0.84 for predicting none, but changes of substrate alone were no better than predicting none, and Fe, Co and Ni on silica came out about 1 J/m² too low. So the least change is supported only for a change of metal. A single contact angle, fitted to all pairs, does better, at 0.60. Pairs that reacted in the laboratory were left out, though some are allowed here, such as Ti on MgO. The angle was not scored, and the height and the barrier are unchecked. Three pairs that were found later, on Y₂O₃ and BaTiO₃, were missed by 0.4 to 0.6 J/m², and leave those figures nearly as they are. Only 16 of the listed crystals were compared, so the rest are unchecked, as are films of Sb, Bi and compounds.", "properties": {"work of adhesion": {"bar": "missed, with an error in a change of 0.73 J/m² where at most 0.45 was allowed, and 73% of signs right where 80% were needed", "least_change_taken_as_resolved": "0.8 J/m²"}}, "failed": {"a work of adhesion's change between two substrates": "an error in a change of 0.68 J/m², against a bar of 0.45 and 0.60 for predicting no change"}}, "known_limit": "The work to part is the strained film's, while the metal's surface energy is the unstrained one. The contact angle, the cap on the work of adhesion and any interface energy therefore mix the two, and may be biased where the strain changes the film's area by over 5%, as it does in this cell. The size of that bias wasn't calculated.", "warnings": ["This face's ending names its highest atoms, or an ionic crystal's highest cation, which needn't make up its whole outer plane."], "work_of_adhesion_J_per_m2": 0.36, "work_to_part_J_per_m2": 0.36, "work_to_part_before_sides_relax_J_per_m2": 0.71, "work_to_part_by_PET_MAD_J_per_m2": 0.24, "given_back_as_sides_relax_J_per_m2": {"film": 0.12, "ceramic": 0.23}, "contact_angle_degrees": 130, "metal_surface_energy_J_per_m2": 1.03, "ceramic_surface_energy_mean_of_both_faces_J_per_m2": 0.71, "first_layer_above_highest_ceramic_atom_angstrom": 2.45, "first_layer_to_nearest_ceramic_atom": {"Al–K": {"least_angstrom": 4.74, "mean_angstrom": 5.28, "film_atoms": 12, "film_atoms_near_the_least": 2, "near_means_within_angstrom": 0.35}, "Al–F": {"least_angstrom": 1.92, "mean_angstrom": 3.21, "film_atoms": 12, "film_atoms_near_the_least": 2, "near_means_within_angstrom": 0.35}, "Al–Mg": {"least_angstrom": 3.19, "mean_angstrom": 3.47, "film_atoms": 12, "film_atoms_near_the_least": 9, "near_means_within_angstrom": 0.35}}, "in_the_top_angstrom_of_a_cell_of_the_bare_face": "2 F and 1 Mg", "area_angstrom2": 78.5, "film_principal_strains": [-0.0068, -0.0443], "angle_as_laid_between_film_shortest_in_plane_bond_and_face_shortest_repeat_degrees": 14.0, "k_mesh": [5, 2, 1], "electron_barrier_with_HSE06_edges_eV": 3.64, "ceramic_HSE06_gap_on_its_mesh_eV": 9.72, "barrier_range_over_the_middle_atoms_eV": 0.25, "barrier_definition": "The bulk's HSE06 conduction edge, lined up on the electrostatic potential at the slab's middle atoms, less the slab's r²SCAN+rVV10 Fermi level. The range is the span of those atoms' line-ups. That span is between single sites of a thin, relaxed slab, and isn't the mean's error. In 173 test designs the innermost atoms alone moved the mean by at most about 0.25 eV.", "bulk_HSE06_and_r2SCAN_edges_seconds_on_16_CPUs": 21, "crystals": ["KMgF₃ is indexed in Pm-3m, with a = 3.962 Å, as DFT relaxed it. It started from the Crystallography Open Database's entry 9006966, which PET-MAD relaxed first."], "structure_relaxed_by_PET_MAD": {"cell_angstrom": [[3.962, 3.962, 0.0], [-11.886, 7.924, 0.0], [0.0, 0.0, 31.125]], "elements": ["K", "K", "K", "K", "K", "F", "F", "F", "F", "F", "Mg", "Mg", "Mg", "Mg", "Mg", "F", "F", "F", "F", "F", "F", "F", "F", "F", "F", "K", "K", "K", "K", "K", "F", "F", "F", "F", "F", "Mg", "Mg", "Mg", "Mg", "Mg", "F", "F", "F", "F", "F", "F", "F", "F", "F", "F", "K", "K", "K", "K", "K", "F", "F", "F", "F", "F", "Mg", "Mg", "Mg", "Mg", "Mg", "F", "F", "F", "F", "F", "F", "F", "F", "F", "F", "Al", "Al", "Al", "Al", "Al", "Al", "Al", "Al", "Al", "Al", "Al", "Al", "Al", "Al", "Al", "Al", "Al", "Al", "Al", "Al", "Al", "Al", "Al", "Al", "Al", "Al", "Al", "Al", "Al", "Al", "Al", "Al", "Al", "Al", "Al", "Al", "Al", "Al", "Al", "Al", "Al", "Al", "Al", "Al", "Al", "Al", "Al", "Al"], "positions_angstrom": [[-7.924, 7.924, 5.567], [-3.962, 3.962, 5.567], [-3.962, 7.924, 5.567], [-11.886, 7.924, 5.567], [0.0, 3.962, 5.567], [-5.943, 9.905, 5.5], [-1.981, 5.943, 5.5], [-5.943, 5.943, 5.5], [1.981, 1.981, 5.5], [-1.981, 1.981, 5.5], [-5.943, 9.906, 7.466], [-1.981, 5.943, 7.466], [-5.943, 5.943, 7.466], [1.981, 1.981, 7.466], [-1.981, 1.981, 7.466], [-7.924, 9.905, 7.494], [-3.962, 5.943, 7.494], [-7.924, 5.943, 7.494], [0.0, 1.981, 7.494], [0.0, 5.943, 7.494], [-5.943, 7.924, 7.494], [-1.981, 3.962, 7.494], [-5.943, 3.962, 7.494], [-9.905, 7.924, 7.494], [1.981, 3.962, 7.494], [-7.924, 7.924, 9.465], [-3.962, 3.962, 9.465], [-3.962, 7.924, 9.465], [0.0, 0.0, 9.465], [0.0, 3.962, 9.465], [-5.943, 9.905, 9.465], [-1.981, 5.943, 9.465], [-5.943, 5.943, 9.465], [1.981, 1.981, 9.465], [-1.981, 1.981, 9.465], [-5.938, 9.897, 11.437], [-1.988, 5.937, 11.433], [-5.944, 5.948, 11.439], [1.972, 1.987, 11.437], [-1.977, 1.981, 11.439], [-7.928, 9.912, 11.514], [-3.972, 5.942, 11.473], [-7.921, 5.942, 11.485], [-0.0, 1.977, 11.459], [0.004, 5.941, 11.51], [-5.949, 7.924, 11.459], [-1.984, 3.952, 11.474], [-5.947, 3.967, 11.512], [-9.899, 7.92, 11.514], [1.978, 3.965, 11.486], [-7.913, 7.929, 13.404], [-3.982, 3.942, 13.442], [-3.943, 7.898, 13.414], [0.006, 0.011, 13.403], [-0.023, 3.98, 13.415], [-5.904, 9.809, 13.474], [-2.03, 5.893, 13.427], [-5.959, 6.043, 13.499], [1.886, 2.017, 13.474], [-1.882, 1.967, 13.498], [-5.903, 10.043, 15.407], [-2.04, 5.886, 15.378], [-5.965, 5.801, 15.445], [2.12, 2.022, 15.407], [-2.126, 1.961, 15.444], [-7.845, 10.007, 15.354], [-4.022, 5.941, 15.448], [-7.925, 5.907, 15.448], [0.086, 1.788, 16.023], [-0.077, 5.903, 15.394], [-6.13, 7.998, 16.032], [-1.987, 3.904, 15.449], [-5.984, 3.886, 15.395], [-9.804, 8.003, 15.358], [1.946, 3.963, 15.439], [1.582, 6.131, 18.674], [-5.728, 15.375, 18.574], [-1.092, 6.81, 18.619], [3.542, 8.098, 18.669], [-7.738, 13.416, 17.881], [-4.416, 10.099, 18.593], [0.203, 11.437, 18.67], [0.89, 8.784, 18.628], [-7.043, 10.773, 18.566], [-2.413, 12.055, 17.894], [-1.76, 9.489, 18.692], [-5.058, 12.741, 18.569], [1.985, 7.68, 20.974], [-9.221, 12.956, 20.962], [-0.658, 8.34, 20.997], [0.006, 5.699, 20.984], [-7.257, 14.928, 20.975], [-3.956, 11.652, 20.949], [-3.312, 9.014, 20.965], [1.325, 10.326, 20.981], [-6.607, 12.31, 20.915], [-5.956, 9.654, 20.936], [-1.334, 11.0, 20.977], [-4.623, 14.284, 20.901], [2.438, 9.198, 23.322], [3.098, 6.557, 23.322], [-0.204, 9.859, 23.322], [0.456, 7.217, 23.322], [1.117, 4.576, 23.322], [-3.506, 13.16, 23.322], [-2.845, 10.519, 23.322], [-2.185, 7.878, 23.322], [-6.147, 13.821, 23.322], [-5.487, 11.179, 23.322], [-4.826, 8.538, 23.322], [-8.128, 11.84, 23.322], [1.557, 6.117, 25.625], [-5.707, 15.362, 25.625], [-1.084, 6.777, 25.625], [3.538, 8.098, 25.625], [-7.688, 13.38, 25.625], [-4.386, 10.079, 25.625], [0.236, 11.4, 25.625], [0.897, 8.758, 25.625], [-7.028, 10.739, 25.625], [-2.405, 12.06, 25.625], [-1.745, 9.418, 25.625], [-5.046, 12.72, 25.625]]}, "structure_relaxed_by_DFT": {"cell_angstrom": [[3.962, 3.962, 0.0], [-11.886, 7.924, 0.0], [0.0, 0.0, 31.125]], "elements": ["K", "K", "K", "K", "K", "F", "F", "F", "F", "F", "Mg", "Mg", "Mg", "Mg", "Mg", "F", "F", "F", "F", "F", "F", "F", "F", "F", "F", "K", "K", "K", "K", "K", "F", "F", "F", "F", "F", "Mg", "Mg", "Mg", "Mg", "Mg", "F", "F", "F", "F", "F", "F", "F", "F", "F", "F", "K", "K", "K", "K", "K", "F", "F", "F", "F", "F", "Mg", "Mg", "Mg", "Mg", "Mg", "F", "F", "F", "F", "F", "F", "F", "F", "F", "F", "Al", "Al", "Al", "Al", "Al", "Al", "Al", "Al", "Al", "Al", "Al", "Al", "Al", "Al", "Al", "Al", "Al", "Al", "Al", "Al", "Al", "Al", "Al", "Al", "Al", "Al", "Al", "Al", "Al", "Al", "Al", "Al", "Al", "Al", "Al", "Al", "Al", "Al", "Al", "Al", "Al", "Al", "Al", "Al", "Al", "Al", "Al", "Al"], "positions_angstrom": [[-7.924, 7.924, 5.567], [-3.962, 3.962, 5.567], [-3.962, 7.924, 5.567], [-11.886, 7.924, 5.567], [0.0, 3.962, 5.567], [-5.943, 9.905, 5.5], [-1.981, 5.943, 5.5], [-5.943, 5.943, 5.5], [1.981, 1.981, 5.5], [-1.981, 1.981, 5.5], [-5.943, 9.906, 7.466], [-1.981, 5.943, 7.466], [-5.943, 5.943, 7.466], [1.981, 1.981, 7.466], [-1.981, 1.981, 7.466], [-7.924, 9.905, 7.494], [-3.962, 5.943, 7.494], [-7.924, 5.943, 7.494], [0.0, 1.981, 7.494], [0.0, 5.943, 7.494], [-5.943, 7.924, 7.494], [-1.981, 3.962, 7.494], [-5.943, 3.962, 7.494], [-9.905, 7.924, 7.494], [1.981, 3.962, 7.494], [-7.924, 7.924, 9.465], [-3.962, 3.962, 9.465], [-3.962, 7.924, 9.465], [0.0, 0.0, 9.465], [0.0, 3.962, 9.465], [-5.943, 9.905, 9.465], [-1.981, 5.943, 9.465], [-5.943, 5.943, 9.465], [1.981, 1.981, 9.465], [-1.981, 1.981, 9.465], [-5.94, 9.894, 11.448], [-1.987, 5.939, 11.44], [-5.944, 5.952, 11.45], [1.967, 1.986, 11.448], [-1.974, 1.982, 11.449], [-7.933, 9.909, 11.496], [-3.971, 5.945, 11.45], [-7.923, 5.942, 11.461], [-0.002, 1.975, 11.425], [0.006, 5.944, 11.488], [-5.951, 7.924, 11.426], [-1.981, 3.955, 11.45], [-5.945, 3.97, 11.488], [-9.903, 7.918, 11.495], [1.978, 3.966, 11.461], [-7.924, 7.925, 13.418], [-3.977, 3.952, 13.459], [-3.935, 7.906, 13.429], [-0.004, 0.005, 13.418], [-0.022, 3.992, 13.428], [-5.906, 9.79, 13.449], [-2.027, 5.901, 13.406], [-5.958, 6.062, 13.474], [1.862, 2.02, 13.449], [-1.867, 1.971, 13.472], [-5.918, 10.026, 15.399], [-2.029, 5.9, 15.373], [-5.966, 5.833, 15.442], [2.097, 2.013, 15.401], [-2.099, 1.965, 15.438], [-7.864, 9.972, 15.277], [-4.015, 5.961, 15.385], [-7.932, 5.918, 15.375], [0.061, 1.814, 16.007], [-0.06, 5.918, 15.328], [-6.116, 7.992, 16.015], [-1.97, 3.915, 15.382], [-5.972, 3.908, 15.328], [-9.845, 7.99, 15.282], [1.949, 3.96, 15.371], [1.545, 6.156, 18.628], [-5.746, 15.398, 18.524], [-1.118, 6.818, 18.593], [3.504, 8.125, 18.608], [-7.758, 13.433, 17.9], [-4.429, 10.108, 18.539], [0.19, 11.44, 18.61], [0.865, 8.8, 18.608], [-7.065, 10.768, 18.518], [-2.416, 12.065, 17.91], [-1.785, 9.48, 18.643], [-5.085, 12.754, 18.518], [1.991, 7.673, 20.951], [-9.22, 12.947, 20.91], [-0.658, 8.334, 20.971], [0.01, 5.682, 20.958], [-7.258, 14.912, 20.917], [-3.951, 11.644, 20.906], [-3.31, 9.007, 20.941], [1.324, 10.322, 20.951], [-6.605, 12.298, 20.889], [-5.956, 9.646, 20.882], [-1.332, 10.994, 20.94], [-4.625, 14.275, 20.878], [2.454, 9.198, 23.281], [3.114, 6.557, 23.281], [-0.187, 9.858, 23.281], [0.473, 7.217, 23.281], [1.134, 4.576, 23.281], [-3.489, 13.16, 23.281], [-2.829, 10.519, 23.281], [-2.168, 7.877, 23.281], [-6.13, 13.821, 23.281], [-5.47, 11.179, 23.281], [-4.81, 8.538, 23.281], [-8.111, 11.84, 23.281], [1.574, 6.116, 25.584], [-5.69, 15.361, 25.584], [-1.068, 6.777, 25.584], [3.555, 8.098, 25.584], [-7.671, 13.38, 25.584], [-4.369, 10.079, 25.584], [0.253, 11.399, 25.584], [0.913, 8.758, 25.584], [-7.011, 10.739, 25.584], [-2.388, 12.06, 25.584], [-1.728, 9.418, 25.584], [-5.03, 12.72, 25.584]]}, "notes_on_the_results": {"warnings": ["The ceramic's top, from which the height is taken, is at its highest F, and 0.54 Å above the bare face's. Of the atoms in its outer 1 Å, 2 of 10 F have risen by 0.53 to 0.54 Å and 5 of 10 F have sunk by 0.10 to 0.19 Å. The rest have kept their heights within 0.1 Å."]}, "run_times": ["search of a film's placings with PET-MAD (123 atoms): 79 s on 16 vCPUs (Intel Xeon).", "r²SCAN+rVV10 relaxation of a slab, 5 runs (48 to 123 atoms): 28 to 257 s each on 16 vCPUs (AMD EPYC, Intel Xeon).", "r²SCAN+rVV10 levels of a slab (123 atoms): 55 s on 16 vCPUs (AMD EPYC)."]}